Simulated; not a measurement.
{"formula": "LaCrRuP2", "space_group": "I-4m2", "property": "relaxed structure and formation energy", "method": {"name": "r²SCAN", "program": "dft", "known_error": "On magnetic metals in our tests, it missed measured formation enthalpies by 0.08 eV per atom and volumes by 2% on average. Its competing phases and elements may have used any of our builds. Put on one zero, their energies agreed within 0.13 meV per atom in nine of ten, but about one magnetic run in fifty ended in another state."}, "notes": ["A learned potential took the relaxation's first steps, and DFT finished it. No distortion of lower symmetry was looked for, except any that an order of spins or orbitals brings, so the crystal may be unstable against one.", "The hull is built from a list of measured and predicted phases of these elements, in the same method. Most of those were relaxed by a learned potential and then loosely by DFT, which in a few left the potential's cell as it was.", "In our tests the cohesive energies of 22 transition metals missed by 0.4 eV per atom on average, and a compound carries its elements' errors in proportion.", "The states at the Fermi level are averaged over about 0.1 eV.", "Our list of phases has no other structure of this formula, so none was compared.", "r²SCAN puts the magnetic metals Cr, Fe and Co too low in energy beside many of their compounds, so one that has been made can seem unstable, most of all where that element is among its competing phases. In our tests, the formation energies of CoSb, Co₂P, Zr₂Co, HfCo₂, FeGe, FeSi and Cr₃Si lay about 0.1 to 0.2 eV per atom above measured ones, but those of Pt's alloys with Cr or Fe (CrPt₃, FePt, FePt₃ and Fe₃Pt) lay about as far below.", "r²SCAN can give a metal moments that are too large, or that the real one lacks, and can choose the wrong order."], "values": {"formation_energy_eV_per_atom": -1.048, "energy_above_hull_meV_per_atom": 57, "cohesive_energy_eV_per_atom": 5.14, "band_gap_eV": 0.0, "states_at_fermi_level_per_eV_per_atom": 0.35, "unenhanced_sommerfeld_coefficient_mJ_per_K2_per_mol_of_atoms": 0.82, "density_g_per_cm3": 6.62, "volume_Å3_per_atom": 17.75, "magnetic_order": "antiferromagnetic", "kind_of_order_is_decided_in_this_method": true, "net_moment_μB_per_formula_unit": 0.0, "dimensions_of_bonding": 3, "is_polar": false, "nearest_neighbours_Å": {"Cr–P": 2.34, "Ru–P": 2.34, "La–P": 3.21}, "neighbours": {"La": "8 P at 3.21 Å, 4 Cr at 3.46 Å, 4 Ru at 3.46 Å and 4 La at 3.95 Å [distorted LaP₈ cube]", "Cr": "4 P at 2.34 Å, 4 Ru at 2.80 Å and 4 La at 3.46 Å [CrP₄ tetrahedron, angles 107 to 115°]", "Ru": "4 P at 2.34 Å, 4 Cr at 2.80 Å and 4 La at 3.46 Å [RuP₄ tetrahedron, angles 107 to 115°]", "P": "2 Cr at 2.34 Å, 2 Ru at 2.34 Å and 4 La at 3.21 Å"}, "shortest_distances_of_other_pairs_Å": {"Cr–Cr": 3.95, "Ru–Ru": 3.95}, "lowest_mixture_of_other_formulas": [{"formula": "CrRuP", "space_group": "Pnma", "share_of_atoms": 0.6, "formation_energy_eV_per_atom": -0.626, "structure_is_by_analogy": true}, {"formula": "LaP", "space_group": "Fm-3m", "share_of_atoms": 0.4, "formation_energy_eV_per_atom": -1.823, "structure_is_from": "the Materials Project"}], "energy_above_that_mixture_meV_per_atom": 57}, "structure": {"cell": {"a": 3.955, "c": 11.35}, "sites": [["La", "2a", 0, 0, 0], ["Cr", "2c", 0, 0.5, 0.25], ["Ru", "2d", 0, 0.5, 0.75], ["P", "4e", 0, 0, 0.3609]], "relaxed_in": "r²SCAN", "before_relaxation": {"source": "a calculated one from the Alexandria database", "space_group": "I-4m2", "cell": {"a": 3.967, "c": 11.255}, "sites": [["La", "2a", 0, 0, 0], ["Cr", "2c", 0, 0.5, 0.25], ["Ru", "2d", 0, 0.5, 0.75], ["P", "4e", 0, 0, 0.3615]]}}, "notes_on_the_results": {"notes": ["Through its 8 P, La shares faces with 4 La, edges with 4 La, 4 Cr and 4 Ru, and corners with 8 Cr and 8 Ru. Through its 4 P, Cr shares edges with 4 La and 4 Ru, and corners with 8 La and 4 Cr (Cr–P–Cr 115°). Through its 4 P, Ru shares edges with 4 La and 4 Cr, and corners with 8 La and 4 Ru (Ru–P–Ru 115°).", "The formation energy is relative to double hcp La, antiferromagnetic bcc Cr, hcp Ru and black P (measured enthalpies usually start from red P or else from white P, which lies higher)."]}, "run_times": {"relaxation_and_ground_state": ["The learned potential PET-OMat, first guess at the structure, which DFT may not use (5 atoms): 12 s on 4 vCPUs (AMD EPYC).", "r²SCAN single point, 8 runs: from 7 s (5 atoms, 512 k-points, light settings) to 28 s (10 atoms, 486 k-points, spin-polarised) on 4 vCPUs (AMD EPYC), summing to 2.1 min.", "r²SCAN single point (10 atoms, 288 k-points, spin-polarised, light settings): 16 s on 16 vCPUs (AMD EPYC).", "r²SCAN relaxation, 2 runs (spin-polarised, 5 steps): 11 s (5 atoms, 512 k-points) and 14 s (10 atoms, 200 k-points) on 16 vCPUs (AMD EPYC).", "r²SCAN single point with band energies (10 atoms, 486 k-points, bands at 126 k-points, spin-polarised): 21 s on 16 vCPUs (AMD EPYC).", "Together these used 26 vCPU-minutes."]}}